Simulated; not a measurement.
{"fragment": "Rh(hfac)", "formula": "RhC5HO2F6", "abbreviations": {"hfac": "hexafluoroacetylacetonate, C5HO2F6"}, "face": "Rh(100)", "about": "Part of a network of reactions for the thermal atomic layer deposition of Rh on itself. The slab was cut from the crystal at rev-vdW-DF2's lattice (a = 3.811 Å), and is 7.6 Å thick, with its lowest 60% of atoms held. In rev-vdW-DF2 its surface energy is 14% above that of the lowest face that was tried, (111). In rev-vdW-DF2's tests of this slab with Cl, CO and an adatom, a finer k-mesh than the energies' moved an energy of adsorption by up to 0.01 eV (0.6%), a wider cell (where the site was the same) by 0.007 eV (0.4%), and more held layers by 0.02 eV (1.1%), where the percentages are of those energies' mean size.", "method": "Plane-wave PAW DFT. rev-vdW-DF2 made the structures and vibrations, from starts that learned potentials proposed, and r²SCAN+rVV10, optB88-vdW and RPBE are single points on those structures. optB88-vdW is close kin to rev-vdW-DF2, so their agreement shows little, and RPBE has no dispersion, so it binds large fragments too weakly. A star marks what is adsorbed. Each fragment is alone in its cell on a clean face, where a film that grows is crowded and rough. Energies are electronic, with no zero-point energy unless they say so. The slab is Rh125, with its lowest 75 atoms held, in a cell of 1.82 nm² by 25 Å, with a dipole correction. Its k-mesh is 2×2 shifted for structures and 3×3 shifted for energies, which are extrapolated from a Gaussian smearing of 0.2 eV. Each energy had a search for lower electronic states. rev-vdW-DF2's also tested for a magnet, and the other methods have spin only where it found one. Free molecules and solids were relaxed in rev-vdW-DF2 too, in cells and meshes of their own, and each method has one cutoff for them and the slab. Atoms count as bonded within 1.22 times the sum of their covalent radii plus 0.1 Å, and hollows of different stacking aren't told apart. Wavenumbers are with the slab held still, so by the reduced mass the stretch of a bond to one of its atoms is too low, by up to about half where that atom is much the lighter.", "search": "The learned potential PET-MAD relaxed 112 starts, which were made by docking it at random sites. It then tried 96 changes to the lowest. Another learned potential relaxed 144 more starts. DFT relaxed 5 of the proposed structures. Its state came from none of those searches' starts, but from a second search or a saddle's descent.", "known_errors": ["Against 9 binding energies of H, O and small molecules on Ru, Rh and Ir, derived from measurements, the mean absolute error was 0.33 eV (29% of the mean size) in rev-vdW-DF2, 0.49 (43%) in r²SCAN+rVV10, 0.33 (29%) in optB88-vdW and 0.29 (25%) in RPBE. In rev-vdW-DF2, all of them were too strong. RPBE's error is mostly that of NH₃ and two alkanes, which it binds too weakly or not at all. In rev-vdW-DF2, 7 differences between them of over 0.2 eV (0.61 on average) were 25% off, and 100% had the right sign. So rev-vdW-DF2 missed our pass mark (0.2 eV and 25%, with differences under 50% off and 85% right in sign). Trends between faces are barely tested. No measured case had a halogen, a precursor or a large ligand, or was on Mo or a compound.", "In all 26 whole reactions that were checked against tabulated enthalpies (of metal halides, carbonyls and RuO₄), all four methods put the way from the gaseous precursor to the film too far uphill, by a mean 1.6 to 1.9 eV a molecule (47% to 57% of the mean size). Their spread doesn't show this error, and how it's shared among the steps is unknown.", "A random 75 early fragments were searched again, about three times as hard and from another seed. In rev-vdW-DF2 that found a state over 0.1 eV lower (3% of a mean formation energy) in 6 of them, by at most 0.8 eV. The larger ones among them had had about 50 to 65 starts on PET-MAD, where later ones have 112."], "first_starts_that_became_something_else_on_PET-MAD": {"Rh* + hfac*": 12, "Rh(CF3C(O)CC(CF3)O)* + H*": 8, "Rh(CF2C(O)CHC(CF3)O)* + F*": 3, "Rh(CF3C(O)CHC(CF)O)* + 2 F*": 2, "others": 2}, "formation_energy_eV": {"reaction": "Rh(solid) + 2 H2O(g) + 5 CH4(g) + 6 HF(g) → Rh(hfac)* + 14.5 H2(g)", "rev-vdW-DF2": 8.76, "r²SCAN+rVV10": 8.95, "optB88-vdW": 8.39, "RPBE": 12.12, "range": "3.73 eV, 39% of their mean size (0.56 eV without RPBE)", "signs": "agree"}, "in_rev-vdW-DF2": {"bonded": "Rh to 4 Rh; O to 1 Rh (×2); C to 1 Rh (×2); C to 2 Rh", "bonds_to_the_slab_Å": {"Rh1–Rh(s)": [2.51, 2.51, 2.52, 2.58], "O2–Rh(s)": [2.06], "C3–Rh(s)": [2.13], "C4–Rh(s)": [2.35, 2.36], "C6–Rh(s)": [2.12], "O7–Rh(s)": [2.02]}, "own_bonds_Å": {"O2–C3": 1.34, "C3–C4": 1.47, "C4–C6": 1.47, "C6–O7": 1.33, "C6–C8": 1.54, "C8–F9": 1.36, "C8–F10": 1.35, "C8–F11": 1.36, "C3–C12": 1.53, "C12–F13": 1.36, "C12–F14": 1.35, "C12–F15": 1.36}, "bader_charge_e": -0.94, "bader_charges_e": {"Rh1": 0.16, "O2": -0.98, "C3": 0.57, "C4": -0.13, "C6": 0.62, "O7": -0.97, "C8": 1.74, "F9": -0.64, "F10": -0.61, "F11": -0.64, "C12": 1.74, "F13": -0.64, "F14": -0.64, "F15": -0.61}, "work_function_eV": {"clean": 5.37, "with_it": 5.5}, "d_band_centre_of_the_bonded_atoms_when_clean_eV": -1.69, "largest_move_of_a_slab_atom_Å": 0.13, "wavenumbers_cm-1": "45 51 56 60 63 73 95 108 128 150 178 187 209 220 247 301 319 360 370 378 449 458 491 508 546 563 600 638 682 717 763 800 888 975 1014 1056 1070 1087 1096 1160 1198 1201 1228 1350 3078", "poses_and_their_eV_above_it_on_the_structures_mesh": [["Rh to 4 Rh; O to 1 Rh (×2); C to 1 Rh (×2); C to 2 Rh", 0.0], ["Rh to 4 Rh; O to 1 Rh (×2); C to 1 Rh (×2); C to 2 Rh", 0.04], ["Rh to 4 Rh; O to 2 Rh; C to 1 Rh (×3)", 0.05], ["Rh to 4 Rh; C to 1 Rh (×3); O to 1 Rh", 0.09], ["Rh to 4 Rh; O to 2 Rh; C to 1 Rh (×2)", 0.1]], "structure_Å": "Rh1 0.00 0.00 1.68; O2 1.86 1.46 2.06; C3 3.21 1.48 2.09; C4 3.92 2.76 2.01; H5 4.92 2.76 2.44; C6 3.23 4.07 2.07; O7 1.91 4.19 1.99; C8 3.85 5.07 3.06; F9 3.47 6.35 2.78; F10 3.42 4.80 4.31; F11 5.20 5.03 3.08; C12 3.77 0.47 3.10; F13 3.33 -0.79 2.86; F14 5.13 0.45 3.11; F15 3.37 0.80 4.35; Rh(s) -1.41 -1.31 0.06; Rh(s) -1.42 1.40 0.04; Rh(s) 1.31 -1.34 0.01; Rh(s) 1.32 1.43 0.07; Rh(s) 4.02 1.36 0.12; Rh(s) 4.04 4.13 0.10; Rh(s) 1.30 4.14 0.07"}, "run_times": ["a search for a fragment's poses with the learned potential PET-MAD (140 atoms): 1,819 s on 16 vCPUs (AMD EPYC).", "relaxations with a learned potential, and not DFT (140 atoms): 29 s on one shared H100.", "rev-vdW-DF2 relaxation of a slab, 6 runs (125 to 140 atoms): 209 to 1,325 s each on 16 vCPUs (AMD EPYC, Intel Xeon).", "a run of the DFT code that needed more memory, 3 runs (125 to 140 atoms): 325 to 912 s each on 16 vCPUs (AMD EPYC, Intel Xeon).", "rev-vdW-DF2 single point on a slab, with a search for lower electronic states, 3 runs (125 to 140 atoms): 399 to 1,073 s each on 32 vCPUs (AMD EPYC, Intel Xeon).", "r²SCAN+rVV10 single point on a slab, with a search for lower electronic states, 2 runs (125 to 140 atoms): 561 to 632 s each on 16 vCPUs (Intel Xeon).", "optB88-vdW single point on a slab, with a search for lower electronic states, 2 runs (125 to 140 atoms): 151 to 275 s each on 16 vCPUs (AMD EPYC).", "RPBE single point on a slab, with a search for lower electronic states, 2 runs (125 to 140 atoms): 142 to 285 s each on 16 vCPUs (AMD EPYC, Intel Xeon).", "rev-vdW-DF2 single point on a slab, with a search for lower electronic states (125 atoms): 210 s on 16 vCPUs (Intel Xeon).", "rev-vdW-DF2 force constants of an adsorbate by finite differences in the DFT code, 3 runs (140 atoms): 1,245 to 1,769 s each on 16 vCPUs (AMD EPYC)."]}